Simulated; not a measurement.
{"formula": "Cu2MgGeTe4", "space_group": "I-42m", "property": "point defect", "of": {"defect": "Cu on Mg's site"}, "method": {"name": "DD-RSH-CAM supercell at one k-point, with the atoms held where r²SCAN+rVV10 left them after a search in PBEsol, and corrected for its size", "program": "VASP 6.6.1, with our DFT code for the band gap and the permittivities, and pydefect 0.10.1 for the correction", "known_error": "This sort of defect wasn't checked systematically, but donors' levels deeper than 0.1 eV were 0.4 eV from measured ones on average, and anion vacancies' 0.2 eV."}, "notes": ["Those differ slightly, which adds to the error of any difference between the runs, and can by itself fail a check.", "Where Cu has a partly filled d or f shell, its levels are less sure, since its structures and spins come from semilocal functionals, and a hybrid too can misplace such a shell.", "Only the nearest neighbours are listed, so longer bonds may be left out.", "A shallow level's depth isn't the hybrid's own, since the model takes its mass and permittivity from the study in r²SCAN.", "The remaining notes are on the crystal's structure and ground state.", "The ground state's two gaps alone don't show whether spin–orbit coupling has inverted the bands.", "r²SCAN+rVV10 puts Cu's and Ag's filled d levels too high, so such a compound's gap is typically 0.6 to 1.1 eV too narrow, and can close.", "With spin–orbit coupling a gap in r²SCAN+rVV10 is usually too narrow, unless the bands are inverted, so it needn't be nearer the real one than the gap without."], "caution": "Some of these results are doubtful; see the notes after them.", "structure": {"cell": {"a": 6.142, "c": 11.887}, "sites": [["Cu", "4d", 0, 0.5, 0.25], ["Mg", "2a", 0, 0, 0], ["Ge", "2b", 0, 0, 0.5], ["Te", "8i", 0.2379, 0.2379, 0.3636]], "relaxed_in": "r²SCAN+rVV10", "starting_structure": "a calculated one from the Alexandria database"}, "values": {"host_band_gap_eV": 1.1, "stable_charges": [0, -1], "transition_levels": [{"charges": "0/-1", "above_valence_band_eV": 0.05, "below_conduction_band_eV": 1.05, "kind": "shallow acceptor"}]}, "ground_state": {"method": "r²SCAN+rVV10", "program": "our DFT code", "energy_above_hull_meV_per_atom": 31, "magnetic_order": "none"}, "notes_on_the_results": {"notes": ["Charges from +1 to −3 were calculated, in a supercell of 48 atoms whose images lie 11.4 Å apart. There, at one mean-value k-point, away from Γ, VASP relaxed 15 defect structures with PBEsol, and then, with r²SCAN+rVV10, the best at each charge that the defect held. A relaxation stops, often at its first step in the second functional, once it is predicted to gain under 4 meV more in the first or 8 meV in the second, and that gain is counted. One that runs out of steps may have up to 50 meV left. The size correction (after Kumagai and Oba) uses a static permittivity of 11.1 to 12.3 by axis, from our DFT code's perturbation theory with r²SCAN. That functional gives this crystal a direct gap of only 0.43 eV, so the permittivity is a rough one, from a coarse k-mesh that avoids the points of high symmetry.", "VASP then ran DD-RSH-CAM on two of the defect's structures and on the perfect cell, with the atoms held. Those are the states that were stable in r²SCAN or might become so, with any other spin that lay lowest in PBEsol but that neither of the two could hold, and the hybrid hasn't tested any other charge. The valence-band top is the perfect cell's highest level, moved by r²SCAN's step from its k-point to the true top, and the gap of 1.1 eV is DD-RSH-CAM's by our DFT code. These values leave out spin–orbit coupling, which narrows the ground state's gap by 0.15 eV. DD-RSH-CAM's share of exact exchange falls from 100% at short range to 8% at long range, which is the inverse of the crystal's electronic permittivity, and is half way between at 0.4 Å. In our tests DD-RSH-CAM gives Cu₂O its measured gap, but makes those of CuCl, CuBr and CuI 0.5 to 0.8 eV too wide.", "As the Fermi level rises through the gap, the defect's charge goes from 0 to −1. (0/−1) is shallow: no deeper state of its hole was found, and a hydrogen-like model with a calculated band mass of 0.45 free-electron masses binds it by roughly 0.046 eV. No positive state was found to be stable in the gap.", "Counting from the valence-band top, the study from r²SCAN+rVV10's energies, in HSE06's gap of 0.9 eV, has (0/−1) shallow, about 0.046 eV from the valence-band top by a hydrogen-like model.", "At a charge of −1, it has 4 Te at 2.60 Å, where Mg had 4 Te at 2.79 Å.", "In DD-RSH-CAM some of the charge is in a band at a charge of 0, so that state is left out.", "These further numbers aren't settled. A state at a charge of 0 isn't counted, since some of the charge is in a band. If it is counted, then by DD-RSH-CAM's own states, at 0 and −1, (0/−1) lies 0.19 eV above the valence-band top. The energy of so spread a hole depends on the cell. At its one k-point, the perfect crystal's highest filled level lies 0.14 eV below the valence-band top, and the hole gains up to 0.14 eV by exchange with itself."]}, "run_times": {"this_property": ["Our DFT code, r²SCAN DFPT permittivity and Born charges with their ground state (8 atoms, 200 k-points, further k-points of its own for the field's response): 4.5 min on 4 vCPUs (Intel Xeon).", "Our DFT code, RPA@r²SCAN dielectric matrix at one q-point with its ground state (8 atoms, 4 k-points, 935 empty bands, 150 eV screening cutoff): 22 s on 16 vCPUs (AMD EPYC).", "Our DFT code, DD-RSH-CAM single point (8 atoms, 75 k-points): 44 s on 16 vCPUs (AMD EPYC).", "Our DFT code, DD-RSH-CAM's screened stand-in single point with band energies (8 atoms, 75 k-points, bands at 2 k-points): 88 s on 16 vCPUs (AMD EPYC).", "Our DFT code, r²SCAN single point, 2 runs (8 atoms): 12 s (75 k-points) and 17 s (200 k-points) on 4 vCPUs (Intel Xeon 6975P-C).", "Our DFT code, r²SCAN single point with band energies, 3 runs (8 atoms): from 18 s (75 k-points, bands at 4 k-points) to 72 s (5×5×5 k-mesh, bands at 70 k-points) on 4 vCPUs, summing to 1.9 min.", "Our DFT code, HSE06 single point with band energies (8 atoms, 75 k-points, bands at 2 k-points): 58 s on 16 vCPUs (AMD EPYC).", "Our DFT code, HSE06 single point (8 atoms, 75 k-points): 30 s on 16 vCPUs (AMD EPYC).", "Our DFT code, r²SCAN DFPT permittivity and Born charges with their ground state (8 atoms, 32 k-points): 7.1 min on 4 vCPUs (Intel Xeon 6975P-C).", "Our DFT code, r²SCAN DFPT Γ-point phonons with their ground state (8 atoms, 32 k-points): 16 min on 4 vCPUs (AMD EPYC 9R45).", "pydefect, finite-size charge corrections, 15 runs: 2 to 3 s each on 4 vCPUs (AMD EPYC), summing to 33 s.", "Its runs, timed or not, include those on the perfect crystal, and the semilocal search for the defect's structures."]}}